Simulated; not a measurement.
{"formula": "Y2NiPt3Al4", "space_group": "P-4m2", "property": "plasma frequency and Fermi velocity", "method": {"name": "r²SCAN", "program": "The DFT code and BoltzTraP2 26.3.1", "known_error": "In our tests on 28 metals, its plasma frequencies missed the measured ones by 13% in the median and were mostly too high, most of all in the magnets Fe and FeSn, at 1.7 and 2.6 times the measured."}, "notes": ["BoltzTraP2 interpolated the bands from 429 irreducible k-points. The sums over the Fermi surface are at 300 K, without spin–orbit coupling. The plasma frequency is Drude's, unscreened. All electrons are taken to have one mean free path λ, which isn't calculated. Correlations that make electrons heavier are left out.", "These are the figures of the magnetic order that is given, and can change much with that order."], "caution": "The crystal's structure or ground state is in some doubt; see the notes after the results.", "values": {"plasma_frequency_eV": 4.28, "rms_fermi_velocity_1e5_m_per_s": 4.34, "resistivity_times_mean_free_path_1e-16_ohm_m2": 13.0, "lowest_plasma_frequency_eV": 2.93, "highest_plasma_frequency_eV": 4.82, "resistivity_times_mean_free_path_along_best_axis_1e-16_ohm_m2": 10.2, "resistivity_times_mean_free_path_along_worst_axis_1e-16_ohm_m2": 29.4}, "structure": {"cell": {"a": 4.123, "c": 10.492}, "sites": [["Y", "2g", 0, 0.5, 0.2454], ["Ni", "1a", 0, 0, 0], ["Pt", "1b", 0.5, 0.5, 0], ["Pt", "2g", 0, 0.5, 0.6395], ["Al", "1c", 0.5, 0.5, 0.5], ["Al", "1d", 0, 0, 0.5], ["Al", "2g", 0, 0.5, 0.8754]], "relaxed_in": "r²SCAN", "starting_structure": "a calculated one from the Alexandria database"}, "ground_state": {"method": "r²SCAN", "program": "dft", "energy_above_hull_meV_per_atom": 47, "magnetic_order": "antiferromagnetic", "kind_of_order_is_decided_in_this_method": false}, "notes_on_the_results": {"notes": ["The plasma frequency is 4.82 eV in the ab plane and 2.93 along c, with a root mean square of 4.28. On their own k-mesh, these sums have 0.66 states per eV and atom at the Fermi level.", "The resistivity times λ is 10.2 × 10⁻¹⁶ Ω m² in the ab plane and 29.4 along c, with a harmonic mean of 13.0.", "The remaining notes are on the crystal's structure and ground state.", "The magnetic order is undecided, since the lowest states are too close to rank with confidence. DFT often gives a metal weak moments that the real one lacks, so this one's may not be real."]}, "run_times": {"this_property": ["r²SCAN single point with band energies, 8 runs (20 atoms, 288 k-points, spin-polarised): from 44 s (bands at 40 k-points) to 2.9 min (bands at 320 k-points) on 16 vCPUs (AMD EPYC), summing to 15 min.", "BoltzTraP2, band interpolation and Boltzmann transport, 4 runs (20 atoms, 40 bands): from 9 s (40 irreducible k-points) to 18 s (429 irreducible k-points) on 4 vCPUs (AMD EPYC), summing to 49 s.", "Together these used 4.2 vCPU-hours."]}}